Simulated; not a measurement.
{"formula": "Al11O15N", "space_group": "P1", "property": "electronic permittivity and Born charges", "method": {"name": "HSE06 perturbation theory, with the ions held, on the structure from r²SCAN", "program": "dft", "known_error": "In our tests of HSE06 on 19 crystals without moments, the electronic permittivity was typically 2% from the measured one, and at worst 35% too low."}, "notes": ["Those differ slightly, which adds to the error of any difference between the runs, and can by itself fail a check.", "The indices and the reflectance, at normal incidence, hold well below the gap and above the vibrations, and the polarisability is by Clausius and Mossotti's relation. A single permittivity is a mean over directions, and the single index and the reflectance follow from the mean electronic permittivity. The principal indices are listed lowest first, and the birefringence is their spread.", "Tensors have x along a and y in the plane of a and b, and a Born tensor is that of the atom at its site's listed position, with a row for each direction of the field. An element's sites are numbered in the structure's order.", "The structure's stability wasn't tested in HSE06.", "The remaining notes are on the crystal's structure and ground state.", "The gap in r²SCAN is typically 20 to 30% too narrow, by our tests."], "caution": "Some of these results are doubtful; see the notes after them.", "structure": {"cell": {"a": 5.58, "b": 5.642, "c": 7.872, "alpha": 89.85, "beta": 88.84, "gamma": 89.77}, "sites": [["Al", "1a", 0, 0, 0], ["Al", "1a", 0.0009, 0.4875, 0.0002], ["Al", "1a", 0.0145, 0.2455, 0.6168], ["Al", "1a", 0.0311, 0.7396, 0.3555], ["Al", "1a", 0.2668, 0.2421, 0.2382], ["Al", "1a", 0.2721, 0.7498, 0.7372], ["Al", "1a", 0.5007, 0.745, 0.1191], ["Al", "1a", 0.5196, 0.236, 0.8568], ["Al", "1a", 0.5343, 0.002, 0.4844], ["Al", "1a", 0.5328, 0.4884, 0.4743], ["Al", "1a", 0.7596, 0.7499, 0.738], ["O", "1a", 0.0163, 0.9745, 0.7453], ["O", "1a", 0.0171, 0.5157, 0.7461], ["O", "1a", 0.035, 0.4869, 0.2278], ["O", "1a", 0.0365, 0.9951, 0.2283], ["O", "1a", 0.242, 0.7405, 0.978], ["O", "1a", 0.2484, 0.2436, 0.9927], ["O", "1a", 0.2812, 0.2465, 0.4818], ["O", "1a", 0.283, 0.7342, 0.4968], ["O", "1a", 0.497, 0.4889, 0.245], ["O", "1a", 0.4975, 0.9958, 0.2508], ["O", "1a", 0.5161, 0.5079, 0.7297], ["O", "1a", 0.7531, 0.2488, 0.4987], ["O", "1a", 0.7619, 0.7383, 0.4896], ["O", "1a", 0.7754, 0.7425, 0.9853], ["O", "1a", 0.7877, 0.2458, 0.972], ["N", "1a", 0.5149, 0.9737, 0.727]], "relaxed_in": "r²SCAN", "starting_structure": "a calculated one from the Materials Project"}, "values": {"electronic_permittivity": 3.05, "refractive_index": 1.75, "principal_refractive_indices": [1.737, 1.748, 1.75], "birefringence": 0.013, "reflectance_below_the_gap": 0.074, "electronic_polarisability_Å3_per_formula_unit": 24.0, "electronic_permittivity_tensor": [[3.03, 0, 0.02], [0, 3.06, 0], [0.02, 0, 3.04]], "born_charges_e": [{"site": "Al1", "mean": 2.95, "tensor": [[2.87, -0.01, 0.18], [-0.01, 3.02, 0], [0.18, 0, 2.96]]}, {"site": "Al2", "mean": 2.96, "tensor": [[2.83, 0.01, 0.17], [0.01, 3.1, 0.01], [0.17, -0.01, 2.93]]}, {"site": "Al3", "mean": 2.9, "tensor": [[3.06, 0, -0.07], [-0.01, 2.93, -0.04], [-0.15, -0.03, 2.73]]}, {"site": "Al4", "mean": 2.85, "tensor": [[2.95, 0, -0.15], [0, 2.63, 0], [-0.09, -0.03, 2.97]]}, {"site": "Al5", "mean": 2.98, "tensor": [[2.65, 0.01, 0.19], [0.01, 3.27, 0], [0.23, 0.02, 3.02]]}, {"site": "Al6", "mean": 2.84, "tensor": [[2.99, 0.03, -0.16], [0.06, 2.76, 0.01], [-0.14, 0.03, 2.76]]}, {"site": "Al7", "mean": 2.87, "tensor": [[2.92, 0, -0.15], [0, 2.64, -0.03], [-0.09, -0.04, 3.04]]}, {"site": "Al8", "mean": 2.75, "tensor": [[2.8, 0.01, -0.07], [0.01, 2.84, 0.01], [-0.14, 0.04, 2.62]]}, {"site": "Al9", "mean": 2.91, "tensor": [[2.73, 0.03, 0.16], [0.03, 3.0, 0.01], [0.18, -0.01, 2.99]]}, {"site": "Al10", "mean": 2.95, "tensor": [[2.81, -0.02, 0.17], [-0.02, 3.1, 0], [0.18, 0.01, 2.95]]}, {"site": "Al11", "mean": 2.85, "tensor": [[3.01, -0.03, 0.2], [-0.06, 2.83, 0.01], [0.14, 0.02, 2.71]]}, {"site": "O1", "mean": -2.01, "tensor": [[-2.11, 0.01, 0], [0.02, -2.06, 0.16], [0.01, 0.16, -1.85]]}, {"site": "O2", "mean": -1.98, "tensor": [[-1.9, -0.02, 0], [-0.01, -2.16, -0.16], [0.01, -0.16, -1.89]]}, {"site": "O3", "mean": -1.92, "tensor": [[-1.64, 0.26, -0.07], [0.25, -1.99, -0.22], [-0.1, -0.22, -2.14]]}, {"site": "O4", "mean": -1.9, "tensor": [[-1.63, -0.26, -0.06], [-0.24, -1.95, 0.22], [-0.09, 0.22, -2.11]]}, {"site": "O5", "mean": -2.0, "tensor": [[-2.09, -0.03, -0.1], [-0.04, -1.84, 0.04], [-0.1, 0.05, -2.08]]}, {"site": "O6", "mean": -2.02, "tensor": [[-2.08, 0.03, 0.24], [0.04, -1.93, -0.05], [0.22, -0.04, -2.05]]}, {"site": "O7", "mean": -2.02, "tensor": [[-2.07, 0.03, 0.14], [0.02, -1.93, 0.06], [0.14, 0.04, -2.05]]}, {"site": "O8", "mean": -2.02, "tensor": [[-2.1, -0.05, -0.21], [-0.04, -1.85, -0.07], [-0.22, -0.08, -2.1]]}, {"site": "O9", "mean": -1.9, "tensor": [[-1.6, -0.25, -0.06], [-0.25, -1.98, 0.22], [-0.09, 0.21, -2.11]]}, {"site": "O10", "mean": -1.91, "tensor": [[-1.61, 0.25, -0.08], [0.24, -1.96, -0.21], [-0.1, -0.22, -2.15]]}, {"site": "O11", "mean": -2.03, "tensor": [[-1.81, 0.03, 0], [0, -2.41, 0.16], [0.01, 0.17, -1.85]]}, {"site": "O12", "mean": -1.91, "tensor": [[-2.2, -0.05, -0.25], [-0.04, -2.01, 0.06], [-0.21, 0.06, -1.52]]}, {"site": "O13", "mean": -2.03, "tensor": [[-2.19, 0.05, 0.24], [0.04, -1.85, -0.07], [0.24, -0.07, -2.05]]}, {"site": "O14", "mean": -2.02, "tensor": [[-2.19, 0.03, 0.11], [0.04, -1.83, 0.04], [0.12, 0.05, -2.03]]}, {"site": "O15", "mean": -1.92, "tensor": [[-2.22, -0.04, -0.34], [-0.05, -2.0, -0.04], [-0.32, -0.05, -1.54]]}, {"site": "N", "mean": -2.23, "tensor": [[-2.17, -0.01, -0.01], [0, -2.36, -0.11], [0, -0.13, -2.17]]}]}, "ground_state": {"method": "r²SCAN", "program": "dft", "energy_above_hull_meV_per_atom": 53, "magnetic_order": "none"}, "notes_on_the_results": {"notes": ["The field's k-mesh was a little too coarse. So HSE06's response is corrected by two thirds of the change that r²SCAN shows from that mesh to a converged one, since HSE06's electronic permittivity changed by about that share in our tests. Uncorrected, the mean electronic permittivity is 3.04."]}, "run_times": {"this_property": ["HSE06 single point (27 atoms, 12 k-points): 17 s on 16 vCPUs (AMD EPYC).", "HSE06 DFPT permittivity and Born charges with their ground state (27 atoms, 12 k-points): 5.5 min on 16 vCPUs (AMD EPYC).", "r²SCAN DFPT permittivity and Born charges with their ground state (27 atoms, 12 k-points): 33 s on 16 vCPUs (AMD EPYC).", "r²SCAN DFPT permittivity and Born charges with their ground state (27 atoms, 36 k-points, further k-points of its own for the field's response): 20 s on 16 vCPUs (AMD EPYC).", "Together these used 1.8 vCPU-hours."]}}